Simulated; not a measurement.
{"property": "XPS core-level shifts at a defect", "host": "bulk hexagonal BN", "formula": "BN", "space_group": "P6_3/mmc", "defect": "N on a site of B next to Si on a site of B", "symbol": "N_B–Si_B(+1)", "charge": 1, "series": ["Core-level shifts of Si in bulk hexagonal BN", "Core-level shifts of the host's atoms around a guest on a site of B next to N on a site of B in bulk hexagonal BN"], "method": "Every value is calculated by DFT, and not measured, in the plane-wave PAW program VASP 6.6.1. The cell has 168 sites, on the measured lattice (Wyckoff, Crystal Structures, volume 1, 1963), with one mean-value k-point, a cutoff of 410 eV and the PAW files B_GW, N and Si_GW. The start is the lowest state of this charge in an earlier search of many sites, shapes and spins, in r²SCAN and HSE06. Its relaxation is in the meta-GGA r²SCAN, as a closed shell. That state's bonds, charges and core levels are used to choose at most three atoms, within 5.5 Å of the defect. On that structure, r²SCAN, the screened hybrid HSE06 and the GGA PBEsol give each one's binding energy as the difference of two total energies (ΔSCF), without and with a whole core hole. Its electron leaves the cell, the valence electrons relax, and the atoms and the other core electrons are held. The hole has no spin, and there is no spin–orbit coupling. Such an energy holds a constant of the PAW file, so only its shift is given, from a reference in the same supercell. Our own code aligns each cell with the perfect one by its far atoms' core levels, and takes out the potential of a charged defect's images, as Kumagai and Oba's point charges (Phys. Rev. B 89, 195205) in the crystal's calculated static permittivity. Bader charges are from critic2, with the smooth valence density summed in the whole density's basins, so they can differ from all-electron ones. The warm-ups start from neutral atoms' density, which in a charged cell draws a harmless warning from VASP's mixer (BRMIX).", "definitions": "A positive shift is to a higher binding energy. It's that between two peaks of one sample, with one Fermi level, in the limit of few defects. A defect that moves the Fermi level also moves all the peaks together, which isn't counted. A charged defect's own potential is counted, with no screening by free carriers or by a nearby defect of the other sign. The initial-state part is from the Kohn–Sham core level in the ground state, and the screening part is the rest, which is negative where the electrons screen the hole better than at the reference. The final state is the one that an SCF with a closed shell reached, and there are no satellites, widths or intensities. Few atoms lie beside a dilute defect, so a shift doesn't show that its peak could be seen. A small v is a vacancy.", "lab_check": "This method missed its lab check, whose mark was a mean miss of 25%. On 36 shifts of a host's atom with one or two known bonds changed, r²SCAN's mean miss was 0.63 eV, or 56% of the measured shifts' mean size (59% in HSE06 and 52% in PBEsol). Of the 34 that were measured at 0.3 eV or more, it gave 33 the right sign and 1 almost no shift, but it gave the smaller shift of Si–H in silicon the wrong sign. All are lines of O, C, Si, Ge or As, so no metal's line was checked, and none was measured at a lone defect in a bulk crystal. They are of the same bond at a surface, at an interface or in a film, where its strain, screening and charge differ. Our shift was too large in 13 of the 14 where our defect was charged (mostly O–H), and too small in 15 of the 22 where it was neutral. On 6 shifts between two forms of a guest, mostly in heavily doped or implanted samples, r²SCAN's mean miss was 2.55 eV (89%), with every sign right. Most of that miss is from two shifts in SiO₂ between forms of opposite charge, which it made about 2.5 times too large.", "known_error": "In our tests in r²SCAN, a cell about twice as large moved 35 shifts at 16 charged defects by a mean 0.02 eV (1.5% of their mean size) and at most 0.08, and 12 shifts at 6 neutral ones by a mean 0.04 eV (6%) and at most 0.15, at a deep defect in silicon. A cutoff of 600 eV with harder PAW files for the light elements moved 20 shifts by a mean 0.01 eV (0.7%). Like atoms' core levels in the perfect cells differ by up to 0.04 eV, and mostly by under 0.01, so a shift of under 0.1 eV means little. Searching 61 defects again, with three times the random moves, found a lower state at 7 of their 183 stable charges (4%).", "notes": ["In our tests on a few gas molecules, the frozen core of this PAW file for Si made Si 2p shifts about 10% larger than all-electron ΔSCF's in PySCF with bonds to F or Cl, and about 20% with bonds to O.", "In our test on one pair of gas molecules, the frozen core of this PAW file for B made the B 1s shift 7% larger than all-electron ΔSCF's in PySCF."], "lines": [{"line": "Si 2p", "atom": "Si2", "which": "the defect's own Si", "neighbours_in_r²SCAN": "4 N at 1.66 to 1.94 Å", "Bader_charge_in_r²SCAN_e": 3.05, "against": "the line of Si_B(+1) in the same crystal", "shift_eV": {"r²SCAN": 0.09, "HSE06": 0.11, "PBEsol": 0.09}, "agreement_between_methods": "The three methods don't settle the sign, as at least one is within 0.1 eV of zero. They span 0.02 eV.", "parts_in_r²SCAN_eV": {"initial_state": 0.15, "screening": -0.06}, "alignment_and_images_included_in_r²SCAN_eV": -0.03, "reference_sites_in_r²SCAN": [{"neighbours": "4 N at 1.66 to 1.96 Å", "Bader_charge_e": 3.06}]}, {"line": "N 1s", "atom": "N1", "which": "part of the defect itself, on no site of N's own or sharing one", "neighbours_in_r²SCAN": "3 N at 1.46 to 1.49 Å", "Bader_charge_in_r²SCAN_e": 0.02, "against": "the line of N in the perfect crystal", "shift_eV": {"r²SCAN": 4.56, "HSE06": 4.65, "PBEsol": 4.51}, "agreement_between_methods": "The three methods agree on the sign. They span 0.14 eV, or 3% of their mean size.", "parts_in_r²SCAN_eV": {"initial_state": 4.83, "screening": -0.27}, "alignment_and_images_included_in_r²SCAN_eV": 0.76, "reference_sites_in_r²SCAN": [{"neighbours": "3 B at 1.45 Å", "Bader_charge_e": -2.22}]}, {"line": "B 1s", "atom": "B19", "which": "of the B at and around the defect, the one with the largest initial-state shift, which is on or near a site of its own, 2.7 Å from the nearest part of the defect", "neighbours_in_r²SCAN": "3 N at 1.42 to 1.54 Å", "Bader_charge_in_r²SCAN_e": 2.21, "against": "the line of B in the perfect crystal", "shift_eV": {"r²SCAN": 1.5, "HSE06": 1.57, "PBEsol": 1.42}, "agreement_between_methods": "The three methods agree on the sign. They span 0.15 eV, or 10% of their mean size.", "parts_in_r²SCAN_eV": {"initial_state": 1.66, "screening": -0.16}, "alignment_and_images_included_in_r²SCAN_eV": 0.7, "reference_sites_in_r²SCAN": [{"neighbours": "3 N at 1.45 Å", "Bader_charge_e": 2.22}]}], "structure_in_r²SCAN": {"shape": "One N lies 0.32 Å from a 3-fold site of B, with 3 N at 1.46 to 1.49 Å. One Si lies 0.86 Å from a 3-fold site of B, with 4 N at 1.66 to 1.94 Å. Those two atoms are 2.75 Å apart.", "largest_force_eV_per_Å": 0.03, "triplet_above_the_closed_shell_at_this_structure_and_k_point_eV": 3.69, "nearest_and_most_shifted_atoms": {"columns": "atom, x, y and z (Å from the defect's middle), Bader charge (e), and initial-state shift (eV; B 1s, N 1s and Si 2p) from its own site in the perfect crystal, or for one of the defect's own atoms from its reference", "rows": ["N1 0.636 -1.066 0.587 +0.02 +4.83", "Si2 -0.636 1.067 -0.587 +3.05 +0.15", "N3 0.718 0.251 -0.035 -1.54 +2.07", "N4 1.843 -1.799 0.207 -1.46 +2.03", "N5 -0.607 -1.774 0.176 -1.48 +2.30", "N6 -2.004 0.322 -0.020 -2.26 +0.88", "N7 -0.642 2.662 -0.091 -2.25 +0.88", "N8 -0.647 1.069 -2.530 -2.29 +2.73", "B9 3.100 -1.069 0.271 +2.21 +0.85", "B10 1.847 -3.239 0.248 +2.22 +0.71", "B11 1.900 1.069 0.182 +2.22 +1.11", "B12 -0.624 -3.227 0.251 +2.22 +0.89", "B13 -1.905 -1.096 0.168 +2.21 +1.15", "B14 0.624 3.314 0.115 +2.23 +0.94", "B15 -3.208 1.100 0.144 +2.23 +0.94", "B16 -1.920 3.314 0.114 +2.22 +0.97", "B17 0.649 0.319 -2.875 +2.21 +1.63", "B18 -1.940 0.322 -2.885 +2.21 +1.64", "B19 -0.647 2.561 -2.892 +2.21 +1.66"]}, "references": {"Si_B(+1)": "One Si lies 0.85 Å from a 3-fold site of B, with 4 N at 1.66 to 1.96 Å."}, "primitive_cell_Å": ["2.5040 0.0000 0.0000", "-1.2520 2.1685 0.0000", "0.0000 0.0000 6.6610"], "supercell_matrix": [[-2, 3, -1], [-2, 3, 1], [5, 3, -1]], "nearest_image_Å": 12.8}, "run_times": ["r²SCAN relaxation in VASP, with core levels and a triplet's single point, 2 runs (168 atoms): 327 to 595 s each on 16 vCPUs (AMD EPYC, Intel Xeon).", "r²SCAN relaxation of the perfect cell in VASP, with core levels (168 atoms): 107 s on 16 vCPUs (AMD EPYC).", "r²SCAN single point in VASP, and its Bader charges in critic2, 3 runs (168 atoms): 157 to 213 s each on 16 vCPUs (AMD EPYC, Intel Xeon).", "r²SCAN single points without a core hole and with each, in VASP, from a semilocal warm-up, 4 runs (168 atoms): 156 to 498 s each on 16 vCPUs (AMD EPYC, Intel Xeon).", "HSE06 single point without a core hole, in VASP, from a semilocal warm-up, 3 runs (168 atoms): 444 to 569 s each on 16 vCPUs (AMD EPYC, Intel Xeon).", "HSE06 single point with a core hole, in VASP, from a semilocal warm-up, 6 runs (168 atoms): 361 to 670 s each on 16 vCPUs (AMD EPYC, Intel Xeon).", "PBEsol single points without a core hole and with each, in VASP, from a semilocal warm-up, 4 runs (168 atoms): 129 to 328 s each on 16 vCPUs (AMD EPYC, Intel Xeon).", "PBEsol single point without a core hole, in VASP, from a semilocal warm-up (168 atoms): 57 s on 16 vCPUs (AMD EPYC)."]}